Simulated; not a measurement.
{"formula": "MgPt8", "space_group": "I4/mmm", "property": "relaxed structure and formation energy", "method": {"name": "r²SCAN", "program": "our DFT code", "known_error": "On alloys and other crystals with few anions or none in our tests, it missed measured formation enthalpies by 0.05 eV per atom and volumes by 1.5% on average. Its competing phases and elements may have used any of our builds. Put on one zero, their energies agreed within 0.13 meV per atom in nine of ten, but about one magnetic run in fifty ended in another state."}, "notes": ["A learned potential took the relaxation's first steps, and DFT finished it. No distortion of lower symmetry was looked for, except any that an order of spins or orbitals brings, so the crystal may be unstable against one.", "The values with spin–orbit coupling rest on a further run, with no atom moved. All the others leave it out. In our tests on six compounds, our DFT code and VASP differed by 0.01 eV per atom on average in the coupling's effect on the formation energy.", "The hull is built from a list of measured and predicted phases of these elements, in the same method. Most of those were relaxed by a learned potential and then loosely by DFT, which in a few left the potential's cell as it was.", "In our tests the cohesive energies of 22 transition metals missed by 0.4 eV per atom on average, and a compound carries its elements' errors in proportion.", "The states at the Fermi level are averaged over about 0.1 eV.", "A label such as Pt1 counts that element's sites, in the structure's order.", "The formation energy is relative to hcp Mg and fcc Pt.", "Our list of phases has no other structure of this formula, so none was compared."], "values": {"formation_energy_eV_per_atom": -0.293, "energy_above_hull_meV_per_atom": 16, "cohesive_energy_eV_per_atom": 5.53, "band_gap_eV": 0.0, "states_at_fermi_level_per_eV_per_atom": 0.91, "unenhanced_sommerfeld_coefficient_mJ_per_K2_per_mol_of_atoms": 2.13, "density_g_per_cm3": 19.23, "volume_Å3_per_atom": 15.21, "magnetic_order": "none", "formation_energy_with_spin_orbit_eV_per_atom": -0.279, "band_gap_with_spin_orbit_eV": 0.0, "states_at_fermi_level_with_spin_orbit_per_eV_per_atom": 1.02, "dimensions_of_bonding": 3, "is_polar": false, "nearest_neighbours_Å": {"Pt–Pt": 2.74, "Mg–Pt": 2.75}, "neighbours": {"Mg": "12 Pt (4 at 2.75 and 8 at 2.76 Å) [cuboctahedron]", "Pt1": "10 Pt at 2.74 to 2.82 Å and 2 Mg at 2.76 Å [cuboctahedron]", "Pt2": "1 Mg at 2.75 Å and 11 Pt at 2.77 to 2.83 Å [cuboctahedron]"}, "shortest_distances_of_other_pairs_Å": {"Mg–Mg": 3.93}, "lowest_mixture_of_other_formulas": [{"formula": "MgPt7", "space_group": "Fm-3m", "share_of_atoms": 0.889, "formation_energy_eV_per_atom": -0.348, "structure_is_from": "the Materials Project"}, {"formula": "Pt", "share_of_atoms": 0.111}], "energy_above_that_mixture_meV_per_atom": 16}, "structure": {"cell": {"a": 8.343, "c": 3.933}, "sites": [["Mg", "2a", 0, 0, 0], ["Pt", "8h", 0.3358, 0.3358, 0], ["Pt", "8i", 0.3302, 0, 0]], "relaxed_in": "r²SCAN", "before_relaxation": {"source": "a calculated one from the Open Quantum Materials Database", "space_group": "I4/mmm", "cell": {"a": 8.39, "c": 3.955}, "sites": [["Mg", "2a", 0, 0, 0], ["Pt", "8h", 0.3353, 0.3353, 0], ["Pt", "8i", 0.3302, 0, 0]]}}, "notes_on_the_results": {"notes": ["The relaxed crystal is itself among the listed phases, one from OQMD.", "No lower state came from starting with parallel or opposed spins."]}, "run_times": {"relaxation_and_ground_state": ["The learned potential PET-MAD, first guess at the structure, which DFT may not use (9 atoms): 14 s on 4 vCPUs (AMD EPYC).", "Our DFT code, r²SCAN single point, 12 runs: from 6 s (9 atoms, 320 k-points, light settings) to 34 s (9 atoms, 320 k-points, spin-polarised, light settings) on 4 vCPUs, summing to 3.4 min.", "Our DFT code, r²SCAN relaxation (9 atoms, 320 k-points, 5 steps): 13 s on 4 vCPUs (Intel Xeon Platinum 8375C).", "Our DFT code, r²SCAN single point with band energies (9 atoms, 320 k-points, bands at 159 k-points): 4 s on 16 vCPUs (AMD EPYC 9R45).", "Our DFT code, r²SCAN single point with density of states (9 atoms, 192 k-points, 1,536-point k-mesh for the density of states): 15 s on 4 vCPUs (Intel Xeon 6975P-C).", "Our DFT code, r²SCAN+SOC single point with density of states (9 atoms, 192 k-points, 1,536-point k-mesh for the density of states): 57 s on 4 vCPUs (AMD EPYC).", "Together these used 21 vCPU-minutes."]}}